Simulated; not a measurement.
{"material": "β-AlIn₀.₂₅Ga₀.₇₅O₃/β-AlGaO₃ on β-AlGaO₃(001)", "family": "junctions of β-Ga₂O₃'s alloys", "design": {"substrate": "beta-AlGaO3", "face": "001", "first": "beta-AlIn0.25Ga0.75O3", "second": "beta-AlGaO3"}, "junction": "β-AlIn₀.₂₅Ga₀.₇₅O₃/β-AlGaO₃ on β-AlGaO₃(001)", "structure": "β-gallia", "substrate": "β-AlGaO₃", "face": "(001)", "method": {"program": "dft", "version": "0.2.0 for most permittivities and relaxations of superlattices", "settings": "PAW at 520 eV. Each layer is relaxed in r²SCAN as a strained bulk crystal. Its band edges are those of a dielectric-dependent hybrid, which is PBE0 with its share of exact exchange set once to the inverse of the layer's electronic permittivity in r²SCAN. r²SCAN adds the shifts from a finer k-mesh and from spin–orbit coupling. The potentials at the atoms of an r²SCAN superlattice line up the two layers, whose middles are held while the interfaces relax, and the barriers are the mean of its two interfaces'."}, "check_against_measurements": {"summary": "The barrier for electrons was compared with 10 measured junctions of β-(Al,Ga)₂O₃ on β-Ga₂O₃ (Bhuiyan et al., 2020, 2021 and 2023; Wakabayashi et al., 2018), each a valence offset from photoemission plus measured gaps, with up to 52% Al, which was rounded to eighths. Its mean error was 0.07 eV in a value and 0.12 eV in a change between two junctions, but nine of the ten come from one laboratory and are uncertain by 0.15 to 0.2 eV, and four are on (100), which isn't offered here since its calculated value depends by up to 0.2 eV on where the alloy's cell is cut. The barrier for holes, on which the type of alignment rests, failed its check, and the face's effect, alloys with In or more Al, other substrates and the gaps are unchecked.", "properties": {"barrier for electrons": {"bar": "met", "least_change_taken_as_resolved": "0.2 eV"}}, "failed": {"barrier for holes": "an error in a change of 0.133 eV, against a bar of 0.06 and 0.125 for predicting no change"}}, "warnings": "An alloy is one small ordered cell, the interfaces are undoped, and the atoms don't vibrate. Whether a layer could be grown, or would relax its strain, separate or take another structure, is untested.", "definitions": "The barrier for electrons is the second layer's conduction edge less the first's, and that for holes is the first's valence edge less the second's. Of the four methods, the last is the result, and the only one that the check against measurements speaks of. The substrate only sets the lattice in the plane. Strain is positive under tension, against a lattice that in an alloy is interpolated linearly between calculated ones.", "barriers_from_the_first_layer_into_the_second_eV": {"r²SCAN": {"electrons": 0.436, "holes": -0.036}, "HSE06": {"electrons": 0.461, "holes": -0.019}, "dielectric-dependent hybrid": {"electrons": 0.491, "holes": 0.016}, "that hybrid with spin–orbit coupling": {"electrons": 0.49, "holes": 0.016}}, "calculated_alignment": "between straddling and staggered, as one barrier is under 0.1 eV", "layers": [{"material": "β-AlIn₀.₂₅Ga₀.₇₅O₃", "is_an_ordered_model_of_an_alloy": true, "strains_along_the_cell_vectors_in_the_plane_percent": [-1.49, -1.56], "principal_strains_in_the_plane_percent": [-1.56, -1.49], "strain_along_the_growth_percent": 1.22, "mean_bonds_A": {"In–O": 2.121, "Al–O": 1.936, "Ga–O in tetrahedra": 1.833, "Al–O in tetrahedra": 1.789}, "electronic_permittivity_r2scan": 3.4, "share_of_exact_exchange": 0.294, "orbitals_of_the_edges_r2scan": {"valence": {"O 2p": 0.979, "Al 3p": 0.006}, "conduction": {"O 2s": 0.286, "O 2p": 0.096, "In 5s": 0.17, "Al 3s": 0.128, "Al 3p": 0.008, "Ga 4s": 0.291, "Ga 4p": 0.016}}, "gap_eV": {"r²SCAN": 3.546, "HSE06": 4.654, "dielectric-dependent hybrid": 5.842, "that hybrid with spin–orbit coupling": 5.842}, "structure_before_relaxing_A": {"symbols": ["O", "O", "O", "O", "O", "O", "O", "O", "O", "O", "O", "O", "In", "Al", "Al", "Al", "Ga", "Ga", "Al", "Ga"], "cell": [[12.031, 0.0, 0.0], [0.0, 2.974, 0.0], [-1.353103, 0.0, 5.660882]], "positions": [[1.836274, 0.0, 0.622697], [7.851774, 1.487, 0.622697], [5.619629, 0.0, 1.454847], [11.635129, 1.487, 1.454847], [9.358331, 0.0, 2.473805], [3.342831, 1.487, 2.473805], [1.319566, 0.0, 3.187076], [7.335066, 1.487, 3.187076], [5.058269, 0.0, 4.206035], [-0.957231, 1.487, 4.206035], [8.841624, 0.0, 5.038185], [2.826124, 1.487, 5.038185], [7.515586, 0.0, 1.777517], [1.500086, 1.487, 1.777517], [3.162312, 0.0, 3.883365], [9.177812, 1.487, 3.883365], [10.670824, 0.0, 1.160481], [4.655324, 1.487, 1.160481], [0.007073, 0.0, 4.500401], [6.022573, 1.487, 4.500401]]}, "structure_after_relaxing_A": {"symbols": ["O", "O", "O", "O", "O", "O", "O", "O", "O", "O", "O", "O", "In", "Al", "Al", "Al", "Ga", "Ga", "Al", "Ga"], "cell": [[12.031, 0.0, 0.0], [0.0, 2.974, 0.0], [-1.357246, 0.0, 5.677283]], "positions": [[1.831359, -0.0, 0.644736], [7.977605, 1.487, 0.475442], [5.430504, -0.0, 1.34736], [11.713315, 1.487, 1.494412], [9.51733, 0.0, 2.629959], [3.232202, 1.487, 2.475447], [1.276603, -0.0, 3.196438], [7.42202, 1.487, 3.371072], [4.926561, -0.0, 4.137676], [-0.844475, 1.487, 4.309842], [9.018069, 0.0, 5.073098], [2.740872, 1.487, 4.918252], [7.476097, -0.0, 1.827729], [1.458487, 1.487, 1.812132], [3.082952, -0.0, 3.802085], [9.337923, 1.487, 3.979153], [10.70874, 0.0, 1.192578], [4.415701, 1.487, 1.036905], [0.072286, 0.0, 4.568821], [5.943386, 1.487, 4.479696]]}}, {"material": "β-AlGaO₃", "is_an_ordered_model_of_an_alloy": true, "strains_along_the_cell_vectors_in_the_plane_percent": [0.0, 0.0], "principal_strains_in_the_plane_percent": [0.0, 0.0], "strain_along_the_growth_percent": -0.18, "mean_bonds_A": {"Al–O": 1.931, "Ga–O in tetrahedra": 1.842}, "electronic_permittivity_r2scan": 3.34, "share_of_exact_exchange": 0.299, "orbitals_of_the_edges_r2scan": {"valence": {"O 2p": 0.982, "Ga 4p": 0.007}, "conduction": {"O 2s": 0.309, "O 2p": 0.058, "Al 3s": 0.198, "Ga 4s": 0.426, "Ga 4p": 0.008}}, "gap_eV": {"r²SCAN": 3.946, "HSE06": 5.096, "dielectric-dependent hybrid": 6.348, "that hybrid with spin–orbit coupling": 6.349}, "structure_before_relaxing_A": {"symbols": ["O", "O", "O", "O", "O", "O", "O", "O", "O", "O", "O", "O", "Al", "Al", "Al", "Al", "Ga", "Ga", "Ga", "Ga"], "cell": [[12.031, 0.0, 0.0], [0.0, 2.974, 0.0], [-1.37547, 0.0, 5.545978]], "positions": [[1.833813, 0.0, 0.610058], [7.849313, 1.487, 0.610058], [5.61388, 0.0, 1.425316], [11.62938, 1.487, 1.425316], [9.348556, 0.0, 2.423593], [3.333056, 1.487, 2.423593], [1.306973, 0.0, 3.122386], [7.322473, 1.487, 3.122386], [5.04165, 0.0, 4.120662], [-0.97385, 1.487, 4.120662], [8.821716, 0.0, 4.935921], [2.806216, 1.487, 4.935921], [7.508562, 0.0, 1.741437], [1.493062, 1.487, 1.741437], [3.146967, 0.0, 3.804541], [9.162467, 1.487, 3.804541], [10.666239, 0.0, 1.136926], [4.650739, 1.487, 1.136926], [-0.010709, 0.0, 4.409053], [6.004791, 1.487, 4.409053]]}, "structure_after_relaxing_A": {"symbols": ["O", "O", "O", "O", "O", "O", "O", "O", "O", "O", "O", "O", "Al", "Al", "Al", "Al", "Ga", "Ga", "Ga", "Ga"], "cell": [[12.031, 0.0, 0.0], [0.0, 2.974, 0.0], [-1.41516, 0.0, 5.535791]], "positions": [[1.809234, -0.0, 0.648002], [7.824734, 1.487, 0.648002], [5.663588, -0.0, 1.438131], [11.679088, 1.487, 1.438131], [9.301031, -0.0, 2.425845], [3.285531, 1.487, 2.425845], [1.314809, -0.0, 3.109946], [7.330309, 1.487, 3.109946], [4.952252, -0.0, 4.09766], [-1.063248, 1.487, 4.09766], [8.806607, -0.0, 4.887789], [2.791107, 1.487, 4.887789], [7.492344, -0.0, 1.759351], [1.476844, 1.487, 1.759351], [3.123496, -0.0, 3.77644], [9.138996, 1.487, 3.77644], [10.650722, -0.0, 1.130637], [4.635222, 1.487, 1.130637], [-0.034882, -0.0, 4.405154], [5.980618, 1.487, 4.405154]]}}], "superlattice": {"thicknesses_A": {"β-AlGaO₃": 13.8, "β-AlIn₀.₂₅Ga₀.₇₅O₃": 14.2}, "atoms_held": [1, 4, 7, 10, 13, 16, 19, 21, 23, 25, 26, 28, 31, 34, 37, 39, 41, 44, 46, 48, 51, 53, 54, 56, 58, 60, 63, 66, 69, 72, 75, 78, 80, 82, 85, 88, 91, 93, 95, 98], "structure_before_relaxing_A": {"symbols": ["O", "O", "O", "O", "O", "O", "O", "O", "O", "O", "O", "O", "O", "O", "O", "O", "O", "O", "O", "O", "O", "O", "O", "O", "O", "O", "O", "O", "O", "O", "Al", "Al", "Al", "Al", "Al", "Al", "Al", "Al", "Al", "Al", "Ga", "Ga", "Ga", "Ga", "Ga", "Ga", "Ga", "Ga", "Ga", "Ga", "O", "O", "O", "O", "O", "O", "O", "O", "O", "O", "O", "O", "O", "O", "O", "O", "O", "O", "O", "O", "O", "O", "O", "O", "O", "O", "O", "O", "O", "O", "In", "In", "Al", "Al", "Al", "Al", "Al", "Al", "Al", "Al", "Ga", "Ga", "Ga", "Ga", "Al", "Al", "Al", "Ga", "Ga", "Ga"], "cell": [[12.031, 0.0, 0.0], [0.0, 2.974, 0.0], [5.099985, 0.0, 28.032685]], "positions": [[1.809234, 0.0, 0.648002], [12.425074, 0.0, 6.183793], [11.009914, 0.0, 11.719584], [7.824734, 1.487, 0.648002], [6.409574, 1.487, 6.183793], [4.994414, 1.487, 11.719584], [5.663588, 0.0, 1.438131], [4.248428, 0.0, 6.973922], [2.833268, 0.0, 12.509713], [11.679088, 1.487, 1.438131], [10.263928, 1.487, 6.973922], [8.848768, 1.487, 12.509713], [9.301031, 0.0, 2.425845], [7.885871, 0.0, 7.961636], [6.470711, 0.0, 13.497427], [3.285531, 1.487, 2.425845], [1.870371, 1.487, 7.961636], [12.486211, 1.487, 13.497427], [1.314809, 0.0, 3.109946], [11.930649, 0.0, 8.645737], [7.330309, 1.487, 3.109946], [5.915149, 1.487, 8.645737], [4.952252, 0.0, 4.09766], [3.537092, 0.0, 9.633451], [10.967752, 1.487, 4.09766], [9.552592, 1.487, 9.633451], [8.806607, 0.0, 4.887789], [7.391447, 0.0, 10.42358], [2.791107, 1.487, 4.887789], [13.406947, 1.487, 10.42358], [7.492344, 0.0, 1.759351], [6.077184, 0.0, 7.295142], [4.662024, 0.0, 12.830933], [1.476844, 1.487, 1.759351], [12.092684, 1.487, 7.295142], [10.677524, 1.487, 12.830933], [3.123496, 0.0, 3.77644], [1.708336, 0.0, 9.312231], [9.138996, 1.487, 3.77644], [7.723836, 1.487, 9.312231], [10.650722, 0.0, 1.130637], [9.235562, 0.0, 6.666428], [7.820402, 0.0, 12.202219], [4.635222, 1.487, 1.130637], [3.220062, 1.487, 6.666428], [13.835902, 1.487, 12.202219], [11.996118, 0.0, 4.405154], [10.580958, 0.0, 9.940945], [5.980618, 1.487, 4.405154], [4.565458, 1.487, 9.940945], [9.645836, 0.0, 17.322855], [8.28859, 0.0, 23.000138], [3.761082, 1.487, 17.153561], [14.434836, 1.487, 22.830844], [13.244981, 0.0, 18.025479], [11.887735, 0.0, 23.702762], [7.496792, 1.487, 18.172531], [6.139546, 1.487, 23.849814], [5.300807, 0.0, 19.308078], [15.974561, 0.0, 24.985361], [11.046679, 1.487, 19.153566], [9.689433, 1.487, 24.830849], [10.448326, 0.0, 14.197274], [9.09108, 0.0, 19.874557], [7.733834, 0.0, 25.55184], [4.562743, 1.487, 14.371908], [15.236497, 1.487, 20.049191], [13.879251, 1.487, 25.726474], [14.098284, 0.0, 15.138512], [12.741038, 0.0, 20.815795], [11.383792, 0.0, 26.493078], [8.327248, 1.487, 15.310678], [6.970002, 1.487, 20.987961], [5.612756, 1.487, 26.665244], [6.158792, 0.0, 16.073934], [4.801546, 0.0, 21.751217], [15.4753, 0.0, 27.4285], [11.912595, 1.487, 15.919088], [10.555349, 1.487, 21.596371], [9.198103, 1.487, 27.273654], [15.290574, 0.0, 18.505848], [13.933328, 0.0, 24.183131], [9.272964, 1.487, 18.490251], [7.915718, 1.487, 24.167534], [12.254675, 0.0, 14.802921], [10.897429, 0.0, 20.480204], [9.540183, 0.0, 26.157487], [6.478646, 1.487, 14.979989], [5.1214, 1.487, 20.657272], [15.795154, 1.487, 26.334555], [6.492217, 0.0, 17.870697], [5.134971, 0.0, 23.54798], [12.230178, 1.487, 17.715024], [10.872932, 1.487, 23.392307], [9.244009, 0.0, 15.569657], [7.886763, 0.0, 21.24694], [6.529517, 0.0, 26.924223], [3.084109, 1.487, 15.480532], [13.757863, 1.487, 21.157815], [12.400617, 1.487, 26.835098]]}, "structure_after_relaxing_A": {"symbols": ["O", "O", "O", "O", "O", "O", "O", "O", "O", "O", "O", "O", "O", "O", "O", "O", "O", "O", "O", "O", "O", "O", "O", "O", "O", "O", "O", "O", "O", "O", "Al", "Al", "Al", "Al", "Al", "Al", "Al", "Al", "Al", "Al", "Ga", "Ga", "Ga", "Ga", "Ga", "Ga", "Ga", "Ga", "Ga", "Ga", "O", "O", "O", "O", "O", "O", "O", "O", "O", "O", "O", "O", "O", "O", "O", "O", "O", "O", "O", "O", "O", "O", "O", "O", "O", "O", "O", "O", "O", "O", "In", "In", "Al", "Al", "Al", "Al", "Al", "Al", "Al", "Al", "Ga", "Ga", "Ga", "Ga", "Al", "Al", "Al", "Ga", "Ga", "Ga"], "cell": [[12.031, 0.0, 0.0], [0.0, 2.974, 0.0], [5.099985, 0.0, 28.032685]], "positions": [[1.79855, 0.0, 0.581661], [12.425074, 0.0, 6.183793], [10.988011, -0.0, 11.74486], [7.797624, 1.487, 0.648567], [6.409574, 1.487, 6.183793], [5.022895, 1.487, 11.740589], [5.651685, 0.0, 1.3979], [4.248428, 0.0, 6.973922], [2.853788, -0.0, 12.54353], [11.692163, 1.487, 1.475446], [10.263928, 1.487, 6.973922], [8.836585, 1.487, 12.518834], [9.294825, 0.0, 2.422665], [7.885871, 0.0, 7.961636], [6.524955, -0.0, 13.558815], [3.285346, 1.487, 2.399769], [1.870371, 1.487, 7.961636], [12.477365, 1.487, 13.50263], [1.320594, 0.0, 3.100468], [11.930649, 0.0, 8.645737], [7.324318, 1.487, 3.106499], [5.915149, 1.487, 8.645737], [4.952619, 0.0, 4.084812], [3.537092, 0.0, 9.633451], [10.96302, 1.487, 4.105479], [9.552592, 1.487, 9.633451], [8.806607, 0.0, 4.887789], [7.389681, -0.0, 10.427347], [2.791107, 1.487, 4.887789], [13.41466, 1.487, 10.435402], [7.47958, -0.0, 1.763516], [6.077184, 0.0, 7.295142], [4.705506, -0.0, 12.87367], [1.49016, 1.487, 1.719454], [12.092684, 1.487, 7.295142], [10.649306, 1.487, 12.866174], [3.116548, 0.0, 3.767095], [1.708336, 0.0, 9.312231], [9.138124, 1.487, 3.777224], [7.723836, 1.487, 9.312231], [10.67663, -0.0, 1.160035], [9.235562, 0.0, 6.666428], [7.821543, -0.0, 12.207355], [4.618378, 1.487, 1.087267], [3.220062, 1.487, 6.666428], [13.847509, 1.487, 12.215525], [11.996118, 0.0, 4.405154], [10.581322, -0.0, 9.957166], [5.980618, 1.487, 4.405154], [4.571234, 1.487, 9.957208], [9.624431, 0.0, 17.311351], [8.28859, 0.0, 23.000138], [3.790525, 1.487, 17.142886], [14.434836, 1.487, 22.830844], [13.244981, 0.0, 18.025479], [11.885475, 0.0, 23.689068], [7.496792, 1.487, 18.172531], [6.147144, 1.487, 23.861186], [5.300807, 0.0, 19.308078], [15.957132, 0.0, 24.968477], [11.046679, 1.487, 19.153566], [9.70283, 1.487, 24.846801], [10.470394, -0.0, 14.231901], [9.09108, 0.0, 19.874557], [7.759952, -0.0, 25.575814], [4.555303, 1.487, 14.211117], [15.236497, 1.487, 20.049191], [13.869899, 1.487, 25.753342], [14.13159, -0.0, 15.19336], [12.741038, 0.0, 20.815795], [11.434968, 0.0, 26.501164], [8.285105, 1.487, 15.267857], [6.970002, 1.487, 20.987961], [5.581825, 1.487, 26.628085], [6.121859, 0.0, 16.04123], [4.801546, 0.0, 21.751217], [15.434038, 0.0, 27.405447], [11.926098, 1.487, 15.934099], [10.555349, 1.487, 21.596371], [9.297064, 1.487, 27.331312], [15.290574, 0.0, 18.505848], [13.913039, -0.0, 24.191392], [9.272964, 1.487, 18.490251], [7.932631, 1.487, 24.175664], [12.29685, -0.0, 14.84076], [10.897429, 0.0, 20.480204], [9.58271, -0.0, 26.195377], [6.413708, 1.487, 14.928055], [5.1214, 1.487, 20.657272], [15.768415, 1.487, 26.30947], [6.482372, 0.0, 17.851043], [5.134971, 0.0, 23.54798], [12.239355, 1.487, 17.723422], [10.872932, 1.487, 23.392307], [9.213044, -0.0, 15.562756], [7.886763, 0.0, 21.24694], [6.501379, 0.0, 26.881044], [3.153261, 1.487, 15.439536], [13.757863, 1.487, 21.157815], [12.4249, 1.487, 26.923392]]}}, "run_times": ["r²SCAN relaxation of a strained layer in the DFT code, 2 runs (20 atoms): 29 to 30 s each on 16 vCPUs (AMD EPYC, Intel Xeon).", "r²SCAN bands and permittivity of a strained layer in the DFT code, 2 runs (20 atoms): 71 to 99 s each on 16 vCPUs (AMD EPYC).", "r²SCAN, HSE06, dielectric-dependent hybrid and spin–orbit levels of a strained layer in the DFT code, 2 runs (20 atoms): 83 to 96 s each on 16 vCPUs (AMD EPYC, Intel Xeon).", "r²SCAN relaxation of the superlattice (100 atoms): 84 s on 16 vCPUs (AMD EPYC)."]}